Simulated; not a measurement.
{"formula": "CuIn2Se4", "space_group": "C2/m", "property": "optical response and colour of a metal", "method": {"name": "r²SCAN+rVV10", "program": "dft", "known_error": "In our tests on 21 metals, its reflectance near 633 nm missed the measured one by 4 percentage points in the median, but by 19 to 28 in copper, TiN and AuAl₂, and in an earlier test by 38 in VN."}, "notes": ["The spectrum is that of independent particles, without local fields or spin–orbit coupling. The free electrons' damping isn't calculated, but taken as 0.1 eV. The transitions between bands are smeared by 0.1 eV, and their lifetimes, which would smooth peaks and dips, are left out.", "A reflectance is a flat surface's at normal incidence, and the colour is that of its mirror reflection in daylight. They and ε are means over polarisations. The film is free-standing and has that mean ε, and the sunlight is AM1.5G. The sphere is far smaller than the wavelength, and a value for a range is a mean over photon energy. The dip is the lowest clear local minimum from 390 to 750 nm, and its place is only rough.", "The lowest plasmon is taken as the first energy at which ε₁ rises through zero with an ε₂ under 2, or under 5 if that zero is sharp. The strongest peak of energy loss can lie far higher. Over 8 eV ε₁ often grazes zero, so the plasmon can be many eV wide, and another zero could have counted. Its energy hasn't been tested against measurement."], "values": {"unscreened_plasma_energy_of_free_electrons_eV": 2.56, "least_unscreened_plasma_energy_over_polarisations_eV": 0.53, "polarisation_of_plasmon_and_onset": "in the direction in which the crystal conducts best", "lowest_plasmon_eV": 16.31, "interband_onset_eV": 0.56, "reflectance_percent": {"450 nm": 32, "550 nm": 28, "633 nm": 26, "650 nm": 26}, "permittivity_at_633_nm": {"ε1": 7.3, "ε2": 4.1}, "dip_in_reflectance": {"wavelength_nm": 650, "reflectance_percent": 26}, "interband_ε2": {"0.5 eV": 6.0, "0.75 eV": 6.8, "1 eV": 8.8, "1.25 eV": 6.2, "1.5 eV": 5.8, "2 eV": 4.0, "3 eV": 8.9, "5 eV": 8.4}, "colour_CIELAB": {"L*": 60, "a*": -1, "b*": -6, "C*": 6}, "sunlight_absorbed_by_an_opaque_piece_percent": 66, "daylight_through_a_10_nm_film_percent": 57, "width_of_hyperbolic_range_eV": 0.33, "absorption_of_a_small_sphere_in_water_um2_per_um3": {"400 to 700 nm": 9.0, "700 to 1350 nm": 8.6}, "mean_interband_ε2_from_800_to_2500_nm": 6.9}, "structure": {"cell": {"a": 12.628, "b": 3.86, "c": 6.987, "beta": 105.14}, "sites": [["Cu", "2a", 0, 0, 0], ["In", "4i", 0.3032, 0, 0.3245], ["Se", "4i", 0.1125, 0, 0.4213], ["Se", "4i", 0.3765, 0, 0.0126]], "relaxed_in": "r²SCAN+rVV10", "starting_structure": "a calculated one from the Alexandria database"}, "ground_state": {"method": "r²SCAN+rVV10", "program": "dft", "energy_above_hull_meV_per_atom": 74, "magnetic_order": "none"}, "notes_on_the_results": {"notes": ["The free electrons' plasma energy is 2.56 eV (3.3 along a, 2.9 along b and 0.5 perpendicular to the ab plane). The plasmon is given for light polarised in the direction in which the crystal conducts best. That polarisation's ε₁ first rises through zero at 0.71 eV, but with an ε₂ of 6.9 that is too damped to count as a plasmon. The lowest zero that is sharp, or has little loss, is the plasmon at 16.31 eV.", "Up to 8 eV, the mean ε₂ of the transitions between bands has local peaks of 9.4 at 0.9 eV, 10 at 3.6 eV and 9.4 at 5.8 eV. For light polarised in the direction in which the crystal conducts best, the ε₂ of the transitions between bands first reaches 1 at 0.56 eV. A clear window, in which it stays under 1 just above the plasmon, is looked for only where the plasmon lies under 5 eV.", "At 633 nm, by axis, ε is 3.6 + 2.5i along b, 5.1 + 6.9i nearly perpendicular to the bc plane and 13 + 2.9i at 7° from c. Depending on the polarisation, the reflectance runs from 15 to 33%, a contrast of 18 points.", "Between 0.5 and 5 eV, a small sphere of it in water absorbs with its most prominent peak at 1.49 eV, where its cross-section for each volume is 12 μm² per μm³ and ε is −0.94 + 5.0i for the polarisation that absorbs most. By 5 eV that cross-section has risen further, to 40. The sphere's plasmon needs ε₁ near −3.5 and a small ε₂.", "From 0.3 eV, the lowest energy that is looked at, to 0.63 eV the crystal is hyperbolic: ε₁ is negative for one polarisation and positive for another, and in both larger in size than ε₂. The loss matters least at 0.42 eV, where ε is −41 + 14i along a and 9.8 + 0.37i perpendicular to the ab plane. Its upper end is set by the negative ε₁, and just beyond it ε is −5.6 + 6.3i along a.", "The remaining notes are on the crystal's structure and ground state.", "Another structure of this formula, one from the Materials Project in space group I-4, lies 22 meV per atom below the crystal."]}, "run_times": {"this_property": ["r²SCAN+rVV10 single point with independent-particle optics (7 atoms, 432 k-points, 102 bands, k·p interpolation between the k-points): 44 s on 16 vCPUs (Intel Xeon)."]}}